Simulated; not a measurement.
{"formula": "CrMn", "space_group": "Pm-3m", "property": "orbital make-up of the electronic states", "method": {"name": "r²SCAN, with Löwdin's projections of the states", "program": "our DFT code", "known_error": "In our tests on 61 crystals, our DFT code and VASP agreed within 0.05 eV on a centre and 1 point on a share nine times in ten, but another choice of orbitals often changes a share by 10 to 60% of itself, and typically moves a centre by 0.1 eV, or by 0.3 for an early metal's d and 0.7 for a metal's p."}, "notes": ["Our DFT code projects the states on free atoms' orbitals, made orthogonal by Löwdin's method, and our own script averages over energy, so counts and shares are approximate.", "A shell's centre is the mean energy of the middle 80% of its filled states, over all its element's atoms, and its marks are the means around their 10% and 90% points. Its count includes its share of the bonds, so a formally empty shell has one too.", "Energies are from the Fermi level, and states are counted down to −12 eV, or −17 for Cr 3d. A shell may have gaps between its marks, so its centre is a mean and needn't be a level. Weight in a distant band can pull a mark far out, and the centre too.", "Densities of states are of both spins, and are converged to about 5%, except beside narrow peaks and in dips. Those at the Fermi level are averaged over about 0.1 eV, so beside a steep edge they take in its tail.", "The rest of the states lies in shells that aren't named, such as most elements' outer s, or in no orbital, as between the atoms. Most metals' empty p shells aren't projected on, so their neighbours' counts and shares take in part of that weight.", "The remaining notes are on the crystal's structure and ground state.", "r²SCAN puts the magnetic metals Cr, Fe and Co too low in energy beside many of their compounds, so one that has been made can seem unstable, most of all where that element is among its competing phases.", "r²SCAN can give a metal moments that are too large, or that the real one lacks, and can choose the wrong order.", "r²SCAN's large moments on Cr or Mn made several metals' volumes over 5% too large in our tests."], "values": {"filled_shells": {"Cr 3d": {"electrons_per_atom": 5.1, "centre_eV": -2.78, "lower_mark_eV": -4.3, "upper_mark_eV": -1.2}, "Mn 3d": {"electrons_per_atom": 5.5, "centre_eV": -3.68, "lower_mark_eV": -4.8, "upper_mark_eV": -2.1}}, "states_at_the_fermi_level_per_eV_per_atom": 0.66, "mean_states_per_eV_per_atom_in_ranges_from_the_fermi_level": {"−1.5 to 0 eV": 0.41, "−0.3 to 0 eV": 0.52, "0 to 0.3 eV": 0.94, "0 to 1.5 eV": 1.54}, "shares_at_the_fermi_level_percent": {"Cr 3d": 60, "Mn 3d": 20, "the rest": 20}, "states_at_the_fermi_level_per_eV_per_atom_of_its_element": {"Cr 3d": 0.79, "Mn 3d": 0.26}}, "structure": {"cell": {"a": 3.044}, "sites": [["Cr", "1a", 0, 0, 0], ["Mn", "1b", 0.5, 0.5, 0.5]], "relaxed_in": "r²SCAN", "starting_structure": "a calculated one from the Open Quantum Materials Database"}, "ground_state": {"method": "r²SCAN", "program": "our DFT code", "energy_above_hull_meV_per_atom": 23, "magnetic_order": "ferrimagnetic"}, "notes_on_the_results": {"notes": ["Within 1.5 eV of the Fermi level the density of states, per eV and atom and averaged over about 0.1 eV, is highest (2.15) at +0.75 eV. Within 1.5 eV of the Fermi level it is lowest (0.30) at −0.65 eV."]}, "run_times": {"this_property": ["Our DFT code, r²SCAN single point with density of states (2 atoms, 12×12×12 k-mesh, 22×22×22 k-mesh for the density of states, spin-polarised): 14 s on 4 vCPUs (AMD EPYC)."]}}